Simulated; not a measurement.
{"formula": "Ba3Rh(CN)3", "space_group": "P6_3/m", "property": "thermal expansion", "method": {"name": "the quasi-harmonic approximation to first order (Grüneisen's relation), by finite displacements in r²SCAN", "program": "The DFT code for the forces and stresses, with our own scripts for the phonons and their sums", "known_error": "In our test of r²SCAN on 31 insulators without moments, mostly simple and all bonded in three dimensions, the mean coefficient near 300 K was typically 9% from the measured one, and nine in ten were within 20%, while the seven whose axes were compared, all uniaxial, were typically 1 × 10⁻⁶/K off along an axis and 4 at worst, which a crystal that expands more may exceed."}, "notes": ["The phonons are frozen waves at 2 special wavevectors, in supercells of up to 40 atoms, with the crystal pulled and pushed by up to 0.8%.", "The modes and the stiffness are kept as at 0 K, so above 300 K a real crystal's coefficient usually rises further than these do.", "The full quasi-harmonic approximation, which lets the crystal soften as it swells, tends to overshoot in insulators. Here the full approximation takes each frequency as a straight line in the strain. In our test on seven cubic crystals, a fifth to a third of its rise over the first-order value came from that simplification.", "The listed modes are at the volume of 0 K, and their Grüneisen parameters are for pressure from all sides. A single mode's is less sure than a group's, above all at a low frequency.", "Left out are defects, melting and other changes of phase, and any anharmonicity beyond the modes' shift with strain.", "A mean coefficient is over the directions, and at one temperature unless a range is named. The bulk moduli are Reuss's bound. Those at 0 and 300 K are the static lattice's at those temperatures' volumes, so they have only the softening that comes from swelling. The modes are grouped by frequency, and their Grüneisen parameters are weighted by heat capacity. Those, the thermal pressures and any compliances are at the volume of 0 K with zero-point motion, and the mean coefficient is the thermal pressure over three times the modulus there."], "caution": "Some of these results are doubtful; see the notes after them.", "values": {"mean_linear_expansion_at_300_K_1e-6_per_K": 10.9, "expansion_by_axis_at_300_K_1e-6_per_K": {"a": 7.1, "b": 7.1, "c": 18.4}, "thermal_pressure_by_axis_at_300_K_MPa_per_K": {"a": 1.4, "b": 1.4, "c": 2.2}, "compliances_at_0_K_per_TPa": {"S11 + S12": 7.65, "S13": -1.44, "S33": 9.95}, "mean_linear_expansion_by_temperature_1e-6_per_K": {"100 K": 7.2, "200 K": 9.9, "300 K": 10.9, "400 K": 11.3, "500 K": 11.6, "700 K": 11.9, "1000 K": null, "1300 K": null}, "mean_linear_expansion_from_300_to_1000_K_1e-6_per_K": null, "fully_quasi_harmonic_expansion_at_300_K_1e-6_per_K": 11.6, "mean_gruneisen_parameter_at_300_K": 1.14, "mean_frequency_by_third_of_the_modes_cm-1": {"lowest": 76, "middle": 223, "highest": 877}, "gruneisen_parameter_by_third_of_the_modes": {"lowest": 0.9, "middle": 1.6, "highest": 0.6}, "part_of_mean_expansion_by_third_of_the_modes_1e-6_per_K": {"lowest": 3.8, "middle": 6.0, "highest": 1.1}, "thermal_pressure_at_300_K_MPa_per_K": 1.7, "zero_point_swelling_percent_of_volume": 0.6, "volume_at_300_K_Å3_per_atom": 21.92, "density_at_300_K_g_per_cm3": 4.49, "static_bulk_modulus_GPa": 52, "bulk_modulus_at_0_K_GPa": 51, "bulk_modulus_at_300_K_GPa": 50, "heat_capacity_at_constant_pressure_at_300_K_J_per_K_mol_atoms": 19.5, "specific_heat_at_300_K_J_per_g_K": 0.329, "calculated_wavevectors": [{"at": "M", "percent_of_zone": 50.0, "modes_as_cm-1_and_gruneisen_parameter": [[30, -0.5], [35, -0.1], [41, -0.1], [43, 0.9], [55, 1.2], [57, 0.5], [59, -0.1], [63, 1.8], [64, 1.2], [66, 0.8], [69, -0.1], [70, 0.2], [80, -0.1], [83, 0.1], [91, 0.9], [93, 0.8], [99, 1.5], [103, 1.3], [105, 1.4], [108, 1.5], [109, 1.3], [111, 1.1], [118, 1.4], [129, 1.3], [145, 2.2], [149, 2.3], [165, 2.2], [166, 2.0], [182, 1.84], [200, 1.8], [201, 2.16], [202, 2.15], [204, 2.01], [207, 2.15], [208, 2.03], [209, 2.12], [376, 0.4], [376, 0.4], [481, 0.5], [482, 0.54], [482, 0.54], [483, 0.56], [485, 0.54], [486, 0.61], [486, 0.56], [486, 0.54], [508, 0.79], [508, 0.78], [533, 0.64], [533, 0.61], [537, 0.62], [537, 0.58], [548, 0.51], [549, 0.52], [1694, 0.15], [1696, 0.15], [1726, 0.16], [1751, 0.18], [1776, 0.18], [1777, 0.17]]}, {"at": "L", "percent_of_zone": 50.0, "modes_as_cm-1_and_gruneisen_parameter": [[51, 0.3], [51, 0.3], [55, 0.3], [55, 0.3], [59, 1.7], [59, 1.7], [67, 0.2], [67, 0.2], [83, 0.9], [83, 0.9], [87, 2.1], [87, 2.1], [97, 1.7], [97, 1.7], [100, 2.0], [100, 2.0], [101, 1.8], [101, 1.8], [106, 1.1], [106, 1.1], [116, 1.5], [116, 1.5], [124, 1.6], [124, 1.6], [149, 2.1], [149, 2.1], [162, 2.4], [162, 2.4], [170, 2.02], [170, 2.02], [223, 1.74], [223, 1.74], [225, 1.69], [225, 1.69], [229, 1.67], [229, 1.67], [375, 0.39], [375, 0.39], [479, 0.52], [479, 0.52], [479, 0.52], [479, 0.52], [482, 0.51], [482, 0.51], [485, 0.54], [485, 0.54], [507, 0.79], [507, 0.79], [533, 0.62], [533, 0.62], [533, 0.62], [533, 0.62], [564, 0.45], [564, 0.45], [1699, 0.15], [1699, 0.15], [1707, 0.16], [1707, 0.16], [1765, 0.19], [1765, 0.19]]}]}, "structure": {"cell": {"a": 9.269, "c": 5.818}, "sites": [["Ba", "6h", 0.3755, 0.0688, 0.25], ["Rh", "2c", "1/3", "2/3", 0.25], ["C", "6h", 0.1458, 0.698, 0.25], ["N", "6h", 0.0286, 0.7244, 0.25]], "relaxed_in": "r²SCAN", "starting_structure": "a calculated one from the Materials Project"}, "ground_state": {"method": "r²SCAN", "program": "dft", "energy_above_hull_meV_per_atom": 0, "magnetic_order": "none"}, "notes_on_the_results": {"notes": ["As a check, a set that samples the zone more coarsely (one special wavevector, in a supercell of 80 atoms) gives a mean coefficient of 11.1 × 10⁻⁶/K and a mean Grüneisen parameter of 1.16, both at 300 K. Along an axis the two sets' coefficients differ by up to 1.6 × 10⁻⁶/K. Both sets were chosen by the learned potentials PET-OMAD and PET-MAD, which give 18.3 and 6.3 × 10⁻⁶/K for the mean coefficient at 300 K, on structures that the potentials relaxed and DFT didn't.", "By 1000 K its length along an axis has changed by over 1.7%, beyond which this first-order theory isn't trusted. At face value, and if the crystal stays solid, its mean coefficients in 10⁻⁶/K are 12.0 at 1000 K, 12.1 at 1300 K and an average of 11.7 from 300 to 1000 K, none of which is counted as a result.", "In the coarser set of wavevectors, the Grüneisen parameters of the groups of modes differ by up to 0.03, and their mean frequencies by up to 4%.", "Modes with a negative Grüneisen parameter cancel under 1% of what the rest adds to the mean coefficient. In the coarser set that share is 0%.", "In DFT the crystal has no imaginary mode at the wavevectors that were calculated for these numbers, near the volume that zero-point motion gives it. It is stable throughout the zone in the learned potentials PET-OMAD, PET-MAD and PET-OMat, on structures that the potentials relaxed and DFT didn't.", "A separate calculation of its harmonic spectrum, by frozen waves, found no imaginary mode at its own wavevectors.", "The remaining notes are on the crystal's structure and ground state.", "At its size, the gap in r²SCAN is typically 20 to 40% too narrow, by our tests, and can be under half the real one."]}, "run_times": {"this_property": ["The learned potential PET-OMAD, relaxation, and quasi-harmonic phonons in supercells (20-atom unit cell): 2.6 min on 4 vCPUs (Intel Xeon).", "The learned potential PET-MAD, relaxation, and quasi-harmonic phonons in supercells (20-atom unit cell): 3.5 min on 4 vCPUs (Intel Xeon).", "The learned potential PET-OMat, relaxation, and quasi-harmonic phonons in supercells (20-atom unit cell): 2.5 min on 4 vCPUs (Intel Xeon).", "r²SCAN single point, 186 runs: from 5 s (20 atoms, 175 k-points) to 2.4 min (80 atoms, 40 k-points) on 16 vCPUs, summing to 2.8 h.", "Together these used 46 vCPU-hours."]}}